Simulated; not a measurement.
{"formula": "AgCuSe", "space_group": "Cm", "property": "Bader charges", "method": {"name": "r²SCAN+rVV10, with Bader's analysis of the density", "program": "our DFT code", "known_error": "In our tests on over 100 crystals, our DFT code's and VASP's mean charges of an element differed by 0.01 e in the median, and by about 0.3 e at most, in perchlorates, where our DFT code's match a calculation with all the electrons."}, "notes": ["Sites are numbered by element in the order of the structure's list, and are given only where an element's atoms differ by 0.05 e or more.", "A Bader charge is not an oxidation state: in a salt it's usually smaller, and in an alloy it also counts how the atoms share the space.", "Our own script averages the atoms' charges, and gives any maximum of the density on a bond between two like atoms of a non-metal or metalloid to those atoms.", "The remaining notes are on the crystal's structure and ground state.", "r²SCAN+rVV10 puts Cu's and Ag's filled d levels too high, so such a compound's gap is typically 0.6 to 1.1 eV too narrow, and can close."], "structure": {"cell": {"a": 8.684, "b": 4.201, "c": 7.706, "beta": 120.92}, "sites": [["Ag", "2a", 0, 0, 0], ["Ag", "2a", 0.2197, 0, 0.8228], ["Cu", "2a", 0.4972, 0, 0.7479], ["Cu", "2a", 0.7098, 0, 0.5901], ["Se", "2a", 0.2161, 0, 0.464], ["Se", "2a", 0.7366, 0, 0.0749]], "relaxed_in": "r²SCAN+rVV10", "starting_structure": "a calculated one from the Alexandria database"}, "values": {"mean_charges_e": {"Ag": 0.22, "Cu": 0.29, "Se": -0.52}, "charges_of_unlike_sites_e": {"Ag1": 0.27, "Ag2": 0.17, "Cu1": 0.27, "Cu2": 0.32, "Se1": -0.56, "Se2": -0.48}, "mean_basin_volumes_Å3": {"Ag": 18.2, "Cu": 14.5, "Se": 27.6}}, "ground_state": {"method": "r²SCAN+rVV10", "program": "our DFT code", "energy_above_hull_meV_per_atom": 64, "magnetic_order": "none"}, "notes_on_the_results": {"notes": ["The remaining notes are on the crystal's structure and ground state.", "Another structure of this formula, one from Alexandria in space group C2/m, lies 41 meV per atom below the crystal."]}, "run_times": {"this_property": ["Our DFT code, r²SCAN+rVV10 single point with Bader charges (6 atoms, 324 k-points): 38 s on 4 vCPUs (AMD EPYC)."]}}